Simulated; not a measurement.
{"property": "hyperfine couplings of a paramagnetic defect, as ESR and ENDOR would see them", "host": "monoclinic HfO₂", "formula": "HfO2", "defect": "an interstitial Fe", "symbol": "Fe_i", "charge": 2, "spin_S": "2", "method": "Every coupling is calculated by DFT, and not measured, in the plane-wave PAW program VASP 6.6.1 (a patched build), with the tensors as in Szász, Hornos, Marsman and Gali (Phys. Rev. B 88, 075202). Each is under its method's name: the screened hybrid HSE06; DD-PBE0, an unscreened hybrid with a share of 1/ε∞ = 0.22 of exact exchange (with ε∞ from r²SCAN in our DFT code); the meta-GGA r²SCAN; or the GGA PBEsol. With less exact exchange a trapped carrier tends to spread further. The cell has 144 sites, on r²SCAN's lattice from our DFT code, with the Γ point alone, a cutoff of 400 eV and the PAW files Fe_pv, Hf_sv and O. The starting structure and the spin came from an earlier search over sites, shapes and spins, in r²SCAN and HSE06 in our DFT code. HSE06 relaxed it at that spin, aiming at forces under 0.05 eV/Å. Each method was then made self-consistent at that one structure and spin, from HSE06's orbitals. The contact term includes VASP's perturbative term for the core's polarisation at Fe and O, which VASP finds with a GGA's potential in every method. It leaves out the frozen core's polarisation at Hf. No quadrupole coupling is given for Hf, as the field gradient there depends too much on the PAW file or on spin–orbit coupling. No zero-field splitting is given, since this method can't give one for spins on heavier atoms or on separate anions. The calculation is scalar-relativistic, with no spin–orbit coupling, and so has no g shift and no orbital term. It has no vibrations either. Nuclear spins, moments and abundances are from EasySpin's table, after Stone (IAEA INDC(NDS)-0658 and 0650).", "lab_check": "For transition-metal guests' own nuclei, the method missed its check against 28 measured couplings: HSE06's median error in a coupling's size was 39%, with 8 within 30%. DD-PBE0's was 39%, r²SCAN's 51% and PBEsol's 48%. Even the 16 d³ and d⁵ ions of V to Fe, which have little orbital moment, were all too small in size in HSE06, by 30 to 57%. The 5 d⁷ and d⁸ ions of Co, Ni and Cu, whose orbital term is left out, were all too large, by 15 to 216%. For nuclei other than transition-metal guests' own, the method passed its check against 73 measured couplings of 45 centres: HSE06's median error in a coupling's size was 7%, with 65 within 30%. DD-PBE0's was 7%, r²SCAN's 10% and PBEsol's 19%. HSE06's median error in 16 measured quadrupole couplings' sizes was 8%, and 58 of 71 centres had the point group of their source's model. Signs weren't checked, and many of the measured values were read from abstracts or from others' tables. Another 8 measured centres have no finished calculation.", "known_error": "In tests in HSE06 on a few centres, the largest coupling of the atom with the most spin changed by up to 7% in a cell twice as large (5 centres, in SiC, AlN, Si₃N₄ and HfO₂), by up to 3% with a higher cutoff and finer grids (9 centres), and by under 1% when relaxed further (10). In the first two of those tests, weaker couplings changed by up to 11% and 6%. All of those were at the Γ point. For five more centres in smaller cells of InGaZnO₄, In₂O₃ and ZnO, three of them at a mean-value point, the higher cutoff and finer grids changed none by over 4%. In narrower gaps the spin reaches further, and the errors are larger: for Se⁺ in Si, in PBEsol, 512 sites on a mesh changed the nearest Si's coupling by about 20%, and a weaker one by over a factor of two. Each PAW file was tested on a few small radicals or free ions, against all-electron X2C in PySCF in the same functional, with the coupling's operator by our own code. Each isotope below has VASP's error in a for the worst test with s-like spin, and for the worst with pure p or d spin, whose a comes from polarisation alone, where there was such a test. Those errors are percentages of the all-electron HSE06 value, and a positive one lies on the side away from zero. With p or d spin, much of r²SCAN's and PBEsol's difference from HSE06 in a is this error in the core's treatment, so b and the atoms' spins compare the functionals more fairly. The field gradients weren't tested in that way. Quadrupole couplings of B, Zn, Ga, Ge and In may be somewhat off. Searching 47 defects again, with three times the random moves, found a state that was over 0.1 eV lower at 5 of their 154 stable charges (3%), all in oxides.", "definitions": "Couplings are for H = S·A·I, with the state's whole spin S, and include the sign of the isotope's magnetic moment. The isotropic part a is the contact term. The axial part b is half of the dipolar principal value of largest size, so an axial tensor has a + 2b along its axis and a − b across it. At g = 2, 28.0 MHz splits a line by 1 mT. Vzz is the electric field gradient's principal value of largest size, and η is |Vxx − Vyy|/|Vzz|. In the methods other than HSE06, b and Vzz are from the principal values whose axes lie nearest to HSE06's. An atom's spin is the net spin, in electrons, of all the space that is nearer to it than to any other atom, so a vacancy's is shared among its neighbours. The parts by angular momentum are those within its PAW sphere, which misses much of a diffuse orbital and can take in some of a neighbour's. Places are in Å from the defect's middle. They and the axes are in the Cartesian frame of the primitive cell below. A small v is a vacancy.", "notes": ["Another state, with S = 1, was relaxed too, and in HSE06 lies 0.22 eV above this one.", "Spin lies in the d shell of Fe. Except in high-spin d⁵ and octahedral d³, the missing orbital term can change its couplings by up to a factor of three, or even their sign."], "structure_in_HSE06": {"in_words": "One Fe lies between the sites, with 4 O at 1.94 to 1.98 Å and 2 Hf at 2.54 Å.", "atoms_as_element_x_y_z_spin": ["Fe 0.00 0.00 0.00 3.62", "O 0.04 -0.84 1.75 0.10", "O -0.04 0.84 -1.75 0.10", "O -0.52 1.71 0.84 0.08", "O 0.52 -1.71 -0.84 0.08", "Hf 1.89 -0.24 -1.69 -0.02", "Hf -1.89 0.24 1.69 -0.02", "O -2.26 -1.22 0.13 0.02", "O 2.27 1.22 -0.13 0.02", "Hf -1.29 2.47 -1.09 0.00", "Hf 1.29 -2.47 1.09 0.00"]}, "spin_on_all_atoms_by_element": {"HSE06": {"Fe": 3.62, "Hf": -0.03, "O": 0.42}, "DD-PBE0": {"Fe": 3.6, "Hf": -0.03, "O": 0.43}, "r²SCAN": {"Fe": 3.54, "Hf": -0.04, "O": 0.5}, "PBEsol": {"Fe": 3.41, "Hf": -0.02, "O": 0.61}}, "isotopes": {"⁵⁷Fe": {"I": "1/2", "γ/2π_MHz/T": 1.379, "natural_abundance_percent": 2.119, "tests_on_radicals": {"with pure d spin": {"all_electron_a_in_HSE06_MHz": -40.0, "VASP's_error_percent": {"HSE06": -3, "r²SCAN": 23, "PBEsol": 2}}}}, "¹⁷O": {"I": "5/2", "γ/2π_MHz/T": -5.774, "Q_barn": -0.0256, "natural_abundance_percent": 0.038, "tests_on_radicals": {"with s-like spin": {"all_electron_a_in_HSE06_MHz": -275, "VASP's_error_percent": {"HSE06": 3, "r²SCAN": 15, "PBEsol": 6}}, "with pure p spin": {"all_electron_a_in_HSE06_MHz": -58.8, "VASP's_error_percent": {"HSE06": 5, "r²SCAN": 69, "PBEsol": 19}}, "VASP's_error_in_b_in_HSE06_percent": 2}}, "¹⁷⁷Hf": {"I": "7/2", "γ/2π_MHz/T": 1.728, "Q_barn": 3.37, "natural_abundance_percent": 18.6, "tests_on_radicals": {"with pure d spin": "none", "with s-like spin": {"all_electron_a_in_HSE06_MHz": 511, "VASP's_error_percent": {"HSE06": 10, "r²SCAN": 10, "PBEsol": 12}}, "VASP's_error_in_b_in_HSE06_percent": -7}}}, "about_the_shells": "No symmetry was imposed on the runs. The approximate point group has those of the crystal's operations that keep the nearby atoms within 0.07 Å (0.2 Å in a flexible network, if its bonds match), and the main spins and their couplings within 15%, in HSE06 or on a mesh if one was run. Spins and tensors are averaged over it, since the supercell and its k-point often have less symmetry than the defect. Where they split like nuclei by more than that, the group found is too low. A shell is the nuclei of one element that lie about as far from the defect's middle and whose principal values match within about 5% of the largest, by symmetry or by chance. Its values are their mean, and its place, neighbours and axis are those of one of them. Only the defect's own atoms, those with the most spin and the most strongly coupled are given, and none that lies nearly as close to the defect's image in the next cell. The values are for one frozen structure, whose spin can be gathered on fewer atoms than ESR finds. A real centre that hops or tunnels between like distortions shows their average, and one on another of the host's sites may differ.", "approximate_point_group": "Ci", "shells": [{"nucleus": "⁵⁷Fe", "count": 1, "role": "the defect's own and the one with the most spin in HSE06", "place_Å": "0.00 0.00 0.00", "neighbours": "4 O at 1.94 to 1.98 Å and 2 Hf at 2.54 Å", "spin_on_each_atom": {"HSE06": 3.617, "DD-PBE0": 3.599, "r²SCAN": 3.537, "PBEsol": 3.407}, "spin_in_its_sphere_in_HSE06": {"s": 0.025, "p": 0.016, "d": 3.536}, "isotropic_a_MHz": {"HSE06": -12.5, "DD-PBE0": -11.9, "r²SCAN": -8.38, "PBEsol": -6.79}, "core's_part_of_a_in_HSE06_MHz": -29.9, "axial_b_MHz": {"HSE06": -5.27, "DD-PBE0": -5.24, "r²SCAN": -4.7, "PBEsol": -4.75}, "principal_values_in_HSE06_MHz": [-23.0, -9.11, -5.26], "axis_of_b_in_HSE06": "0.91 -0.06 -0.41"}, {"nucleus": "¹⁷O", "count": 2, "place_Å": "0.52 -1.71 -0.84", "from_the_nearest_atom_with_the_most_spin_Å": 1.98, "neighbours": "1 Fe at 1.98 Å and 3 Hf at 2.11 to 2.21 Å", "spin_on_each_atom": {"HSE06": 0.078, "DD-PBE0": 0.08, "r²SCAN": 0.091, "PBEsol": 0.104}, "spin_in_its_sphere_in_HSE06": {"s": 0.005, "p": 0.059}, "isotropic_a_MHz": {"HSE06": -9.72, "DD-PBE0": -9.68, "r²SCAN": -11.3, "PBEsol": -9.14}, "core's_part_of_a_in_HSE06_MHz": 2.56, "axial_b_MHz": {"HSE06": -2.29, "DD-PBE0": -2.3, "r²SCAN": -2.42, "PBEsol": -2.22}, "principal_values_in_HSE06_MHz": [-14.3, -8.47, -6.4], "axis_of_b_in_HSE06": "-0.28 0.86 0.42", "quadrupole_coupling_eQVzz/h_MHz": {"HSE06": -1.47, "DD-PBE0": -1.49, "r²SCAN": -1.51, "PBEsol": -1.58}, "η_in_HSE06": 0.56}, {"nucleus": "¹⁷O", "count": 2, "place_Å": "0.04 -0.84 1.75", "from_the_nearest_atom_with_the_most_spin_Å": 1.94, "neighbours": "1 Fe at 1.94 Å and 3 Hf at 2.16 to 2.21 Å", "spin_on_each_atom": {"HSE06": 0.095, "DD-PBE0": 0.099, "r²SCAN": 0.115, "PBEsol": 0.134}, "spin_in_its_sphere_in_HSE06": {"s": 0.005, "p": 0.069}, "isotropic_a_MHz": {"HSE06": -11.0, "DD-PBE0": -11.0, "r²SCAN": -13.1, "PBEsol": -10.6}, "core's_part_of_a_in_HSE06_MHz": 2.98, "axial_b_MHz": {"HSE06": -1.6, "DD-PBE0": -1.6, "r²SCAN": -1.68, "PBEsol": -1.38}, "principal_values_in_HSE06_MHz": [-14.2, -10.0, -8.84], "axis_of_b_in_HSE06": "-0.01 -0.49 0.87", "quadrupole_coupling_eQVzz/h_MHz": {"HSE06": 2.0, "DD-PBE0": 1.97, "r²SCAN": 1.82, "PBEsol": 1.73}, "η_in_HSE06": 0.32}, {"nucleus": "¹⁷O", "count": 2, "place_Å": "-2.26 -1.22 0.13", "from_the_nearest_atom_with_the_most_spin_Å": 2.57, "neighbours": "4 Hf at 2.17 to 2.28 Å", "spin_on_each_atom": {"HSE06": 0.023, "DD-PBE0": 0.024, "r²SCAN": 0.028, "PBEsol": 0.037}, "spin_in_its_sphere_in_HSE06": {"s": 0.002, "p": 0.019}, "isotropic_a_MHz": {"HSE06": -3.99, "DD-PBE0": -4.05, "r²SCAN": -4.68, "PBEsol": -4.59}, "core's_part_of_a_in_HSE06_MHz": 0.77, "axial_b_MHz": {"HSE06": -1.43, "DD-PBE0": -1.47, "r²SCAN": -1.62, "PBEsol": -1.82}, "principal_values_in_HSE06_MHz": [-6.86, -2.6, -2.51], "axis_of_b_in_HSE06": "0.91 0.40 -0.08", "quadrupole_coupling_eQVzz/h_MHz": {"HSE06": 1.41, "DD-PBE0": 1.41, "r²SCAN": 1.37, "PBEsol": 1.4}, "η_in_HSE06": 0.96}, {"nucleus": "¹⁷⁷Hf", "count": 2, "place_Å": "1.89 -0.24 -1.69", "from_the_nearest_atom_with_the_most_spin_Å": 2.54, "neighbours": "7 O at 2.04 to 2.24 Å and 1 Fe at 2.54 Å", "spin_on_each_atom": {"HSE06": -0.022, "DD-PBE0": -0.022, "r²SCAN": -0.028, "PBEsol": -0.025}, "spin_in_its_sphere_in_HSE06": {"s": -0.001, "p": -0.001, "d": -0.02}, "isotropic_a_MHz": {"HSE06": -4.06, "DD-PBE0": -4.02, "r²SCAN": -4.3, "PBEsol": -3.55}, "axial_b_MHz": {"HSE06": -0.24, "DD-PBE0": -0.24, "r²SCAN": -0.28, "PBEsol": -0.28}, "principal_values_in_HSE06_MHz": [-4.53, -3.87, -3.78], "axis_of_b_in_HSE06": "-0.62 0.36 0.70"}, {"nucleus": "¹⁷⁷Hf", "count": 2, "place_Å": "0.80 -0.19 3.70", "from_the_nearest_atom_with_the_most_spin_Å": 3.79, "neighbours": "7 O at 2.03 to 2.24 Å", "spin_on_each_atom": {"HSE06": 0.004, "DD-PBE0": 0.004, "r²SCAN": 0.005, "PBEsol": 0.007}, "spin_in_its_sphere_in_HSE06": {"d": 0.004}, "isotropic_a_MHz": {"HSE06": 1.6, "DD-PBE0": 1.66, "r²SCAN": 1.67, "PBEsol": 2.09}, "axial_b_MHz": {"HSE06": 0.21, "DD-PBE0": 0.22, "r²SCAN": 0.23, "PBEsol": 0.3}, "principal_values_in_HSE06_MHz": [2.01, 1.42, 1.36], "axis_of_b_in_HSE06": "0.37 0.33 0.87"}, {"nucleus": "¹⁷O", "count": 2, "place_Å": "2.82 -1.27 0.06", "from_the_nearest_atom_with_the_most_spin_Å": 3.09, "neighbours": "4 Hf at 2.17 to 2.24 Å", "spin_on_each_atom": {"HSE06": 0.002, "DD-PBE0": 0.002, "r²SCAN": 0.002, "PBEsol": 0.004}, "spin_in_its_sphere_in_HSE06": {"p": 0.003}, "isotropic_a_MHz": {"HSE06": -0.13, "DD-PBE0": -0.14, "r²SCAN": -0.14, "PBEsol": -0.16}, "core's_part_of_a_in_HSE06_MHz": 0.11, "axial_b_MHz": {"HSE06": -0.48, "DD-PBE0": -0.48, "r²SCAN": -0.48, "PBEsol": -0.52}, "principal_values_in_HSE06_MHz": [-1.09, 0.38, 0.32], "axis_of_b_in_HSE06": "0.90 -0.44 0.03", "quadrupole_coupling_eQVzz/h_MHz": {"HSE06": -0.7, "DD-PBE0": -0.69, "r²SCAN": -0.67, "PBEsol": -0.61}, "η_in_HSE06": 0.58}, {"nucleus": "¹⁷⁷Hf", "count": 2, "place_Å": "1.29 -2.47 1.09", "from_the_nearest_atom_with_the_most_spin_Å": 2.99, "neighbours": "7 O at 2.04 to 2.22 Å", "spin_on_each_atom": {"HSE06": -0.001, "DD-PBE0": -0.001, "r²SCAN": -0.001, "PBEsol": 0.002}, "spin_in_its_sphere_in_HSE06": {"d": -0.002}, "isotropic_a_MHz": {"HSE06": 0.77, "DD-PBE0": 0.9, "r²SCAN": 1.0, "PBEsol": 2.02}, "axial_b_MHz": {"HSE06": 0.07, "DD-PBE0": 0.08, "r²SCAN": 0.08, "PBEsol": 0.12}, "principal_values_in_HSE06_MHz": [0.92, 0.76, 0.64], "axis_of_b_in_HSE06": "0.95 -0.27 0.17"}], "agreement_between_methods": {"about": "Each is against HSE06. The overlap is 1 − Σ|s − s′|/Σ(|s| + |s′|) over all atoms, and is 1 where their spins are the same. The counts and the mean are over the shells above that have a principal value of 5 MHz or more in HSE06, and the mean is of the changes' sizes, in the principal value whose axis lies nearest to that of HSE06's largest. DD-PBE0 has nearly HSE06's share of exact exchange in this host, so their agreement is little test.", "DD-PBE0": {"overlap_of_the_atoms'_spins": 1.0, "shells_with_the_same_sign_of_a": "4 of 4", "same_strongest_shell": true, "mean_change_in_the_largest_principal_value_percent": 1}, "r²SCAN": {"overlap_of_the_atoms'_spins": 0.98, "shells_with_the_same_sign_of_a": "4 of 4", "same_strongest_shell": true, "mean_change_in_the_largest_principal_value_percent": 17}, "PBEsol": {"overlap_of_the_atoms'_spins": 0.95, "shells_with_the_same_sign_of_a": "4 of 4", "same_strongest_shell": true, "mean_change_in_the_largest_principal_value_percent": 15}}, "host_crystal": {"space_group": "P2_1/c", "primitive_cell_Å": ["5.1136 0.0000 -0.0068", "0.0000 5.1816 0.0000", "-0.8647 0.0000 5.2237"], "supercell_matrix": [[-1, 2, -1], [1, 2, 1], [2, -1, -1]], "nearest_image_Å": 12.4}, "run_times": ["a rough start in PBEsol or PBEsol+U, an HSE06 relaxation, and the couplings in HSE06 and then in the three other methods, in VASP (145 atoms): 6,540 s on 16 vCPUs (AMD EPYC).", "a rough start in PBEsol or PBEsol+U and an HSE06 relaxation of the other state, in VASP (145 atoms): 10,133 s on 16 vCPUs (Intel Xeon)."]}